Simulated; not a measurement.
{"formula": "PtAl", "space_group": "P2_13", "property": "relaxed structure and ground state", "method": {"name": "PBEsol", "program": "dft", "in_general": "The crystal is relaxed with density functional theory in a plane-wave PAW code, using PBEsol, a GGA functional, with spin. DFT starts from a learned potential's guess (PET-MAD or PET-OMat) where that lies near the starting structure, and from the starting structure too where the guess goes far. A few collinear magnetic orders are tried wherever a moment survives, and the relaxation keeps the starting symmetry unless such an order lowers it. All this is at 0 K, for perfectly ordered crystals, without zero-point energy, spin–orbit coupling, a Hubbard U or long-range dispersion forces."}, "values": {"volume_Å3_per_atom": 14.43, "density_g_per_cm3": 12.78, "formation_energy_eV_per_atom": -1.049, "band_gap_eV": 0.0, "magnetic_order": "none"}, "structure": {"cell": {"a": 4.869}, "sites": [["Pt", "4a", 0.096, 0.096, 0.096], ["Al", "4a", 0.4058, 0.4058, 0.4058]], "relaxed_in": "PBEsol", "starting_structure": "a calculated one from the Materials Project", "before_relaxation": {"space_group": "P2_13", "cell": {"a": 4.879}, "sites": [["Pt", "4a", 0.0949, 0.0949, 0.0949], ["Al", "4a", 0.406, 0.406, 0.406]]}}, "notes_on_the_results": {"notes": ["Relaxed PtAl: space group P2_13, 8 atoms in the primitive cell, 14.43 Å³ per atom, 12.78 g/cm³", "Neighbours: Pt has 7 Al (3 at 2.60 and 4 at 2.61 Å) and 6 Pt at 3.01 Å. Al has 7 Pt (3 at 2.60 and 4 at 2.61 Å) and 6 Al at 3.01 Å.", "Formation energy: −1.049 eV per atom, from fcc Pt (space group Fm-3m) and fcc Al (space group Fm-3m).", "Magnetism: no moments. No lower state came from starting with parallel spins.", "Band gap (PBEsol): none, so it is a metal. Its electrons could fill whole bands, but these overlap the next by at least 1.15 eV. The density of states at the Fermi level, averaged over about 0.1 eV, is 0.15 per eV per atom."]}, "run_times": {"this_calculation": ["PBEsol single point, 5 runs (8 atoms): from 5 s (250 k-points, light settings) to 11 s (5×5×5 k-mesh, spin-polarised) on 4 vCPUs (Intel Xeon), summing to 38 s.", "PBEsol relaxation (8 atoms, 432 k-points, 5 steps): 11 s on 4 vCPUs (Intel Xeon).", "PBEsol single point with band energies (8 atoms, 432 k-points, bands at 121 k-points): 17 s on 4 vCPUs (Intel Xeon).", "Together these used 4.4 vCPU-minutes."]}}